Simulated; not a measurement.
{"formula": "Si2As2O7", "space_group": "P-1", "property": "spin–orbit splittings at the band edges", "method": {"name": "r²SCAN with spin–orbit coupling", "program": "dft", "known_error": "In our tests on 11 semiconductors with no atom heavier than tellurium, r²SCAN's split-off energies were typically 5% under the measured ones (in Carrier and Wei, arXiv:cond-mat/0403409), while its gaps are usually too narrow, and its spin splittings have had only one test against measurement (Sakano et al., arXiv:1205.3005)."}, "notes": ["The bands, and so the gap, were made self-consistent with spin–orbit coupling, with no atom moved.", "The crystal has an inversion, which with time reversal keeps every level twofold, so no band's spins are split.", "Coordinates of k are in the reciprocal axes of the conventional cell.", "The remaining notes are on the crystal's structure and ground state.", "The gap in r²SCAN+rVV10 is typically 20 to 30% too narrow, by our tests."], "caution": "The crystal's structure or ground state is in some doubt; see the notes after the results.", "values": {"r²SCAN_gap_without_the_coupling_eV": 5.09, "r²SCAN_gap_with_the_coupling_eV": 5.09, "valence_top_at": "near k = (0.42, 0.42, −0.33)", "conduction_bottom_at": "zone-boundary point k = (−0.5, 0.5, 0.5)", "valence_spin_splitting_meV": 0, "valence_spin_splitting_coefficient_α_eV_Å": 0, "conduction_spin_splitting_meV": 0, "conduction_spin_splitting_coefficient_α_eV_Å": 0}, "structure": {"cell": {"a": 7.09, "b": 7.021, "c": 12.782, "alpha": 90.12, "beta": 98.9, "gamma": 92.16}, "sites": [["Si", "2i", -0.018, 0.2951, 0.1278], ["Si", "2i", 0.2431, 0.8419, 0.6168], ["Si", "2i", 0.3637, 0.7145, 0.4023], ["Si", "2i", 0.4082, 0.8251, 0.1886], ["As", "2i", -0.0056, 0.7515, 0.1119], ["As", "2i", 0.1945, 0.2832, 0.3657], ["As", "2i", 0.2402, 0.3091, 0.6655], ["As", "2i", 0.4401, 0.7531, 0.8479], ["O", "2i", -0.0473, 0.2868, 0.3903], ["O", "2i", 0.089, 0.4881, 0.8819], ["O", "2i", 0.0706, 0.2217, 0.0257], ["O", "2i", 0.2064, 0.8352, 0.8567], ["O", "2i", 0.1998, 0.0611, 0.64], ["O", "2i", 0.1532, 0.2647, 0.2254], ["O", "2i", 0.2135, 0.5377, 0.371], ["O", "2i", 0.2421, 0.7011, 0.1127], ["O", "2i", 0.3213, 0.8281, 0.5048], ["O", "2i", 0.3401, 0.8632, 0.3033], ["O", "2i", 0.4073, 0.7534, 0.7053], ["O", "2i", 0.4, 0.2988, 0.7883], ["O", "2i", 0.4158, 0.3552, 0.5804], ["O", "2i", 0.5545, -0.0204, 0.8716]], "relaxed_in": "r²SCAN+rVV10", "starting_structure": "a calculated one from the Materials Project"}, "ground_state": {"method": "r²SCAN+rVV10", "program": "dft", "energy_above_hull_meV_per_atom": 56, "magnetic_order": "none"}, "notes_on_the_results": {"notes": ["Without the coupling, the conduction edge at the zone-boundary point k = (−0.5, 0.5, 0.5) has three levels within 259 meV. With it, the second pair of levels there lies 196 meV higher than the first, and the third 257 meV higher. The closest fit to one threefold level has a split-off energy of under 1 meV. That doesn't count as a value, since unrelated levels can fit so small an energy by chance.", "Without the coupling, the valence edge isn't a threefold level that lies clear of the other bands, so it gets no split-off energy.", "The remaining notes are on the crystal's structure and ground state.", "The crystal's relaxation moved far from the starting structure."]}, "run_times": {"this_property": ["r²SCAN single point, 2 runs (44 atoms): 16 s (16 k-points) and 35 s (72 k-points) on 16 vCPUs (Intel Xeon).", "r²SCAN single point with band energies, 2 runs (44 atoms, 16 k-points): 24 s (bands at 23 k-points) and 65 s (bands at 94 k-points) on 16 vCPUs (Intel Xeon).", "r²SCAN+SOC single point with band energies (44 atoms, 16 k-points, with a search for the band edges over many further k-points): 40 s on 16 vCPUs (Intel Xeon).", "Together these used 48 vCPU-minutes."]}}